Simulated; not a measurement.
{"formula": "Ba4Ga2O7", "space_group": "P2_1/c", "property": "surface energy and band edges", "of": {"face": "(0 0 1)", "terminations": ["half a plane of Ba, with BaO (out of Ba2O) at 0.33 Å, O at 0.58 Å, half a plane of Ba at 0.66 Å, O at 0.94 Å, O at 1.20 Å, Ba2GaO5 at 1.57 Å, BaGa2O at 1.84 Å, O at 2.02 Å, O at 2.28 Å, BaGa2O at 2.47 Å, Ba2GaO5 at 2.73 Å, O at 3.11 Å, O at 3.37 Å, 2 Ba at 3.62 Å, O at 3.72 Å and Ba2O at 3.95 Å beneath it as cut", "half a plane of Ba, with Ba (out of Ba2O) at 0.30 Å, O at 0.58 Å, half a plane of Ba at 0.66 Å, O at 0.94 Å, O at 1.20 Å, Ba2GaO5 at 1.57 Å, BaGa2O at 1.84 Å, O at 2.02 Å, O at 2.28 Å, BaGa2O at 2.47 Å, Ba2GaO5 at 2.73 Å, O at 3.11 Å, O at 3.37 Å, 2 Ba at 3.62 Å, O at 3.72 Å and Ba2O at 3.95 Å beneath it as cut"]}, "method": {"name": "r²SCAN on a slab", "program": "dft"}, "notes": ["The cut isn't flat, but goes round some atoms.", "The slab's two sides differ, so its energy and stress are their means, and any pair of numbers is in the order of the terminations.", "The slab is bare and stoichiometric. A learned potential (PET-OMat) chose its cut.", "The remaining notes are on the crystal's structure and ground state.", "The gap in r²SCAN is typically 20 to 30% too narrow, by our tests."], "caution": "Some of these results are doubtful; see the notes after them.", "structure": {"cell": {"a": 17.72, "b": 10.683, "c": 7.293, "beta": 98.77}, "sites": [["Ba", "4e", 0.0773, 0.0841, 0.6754], ["Ba", "4e", 0.0964, 0.7144, 0.5066], ["Ba", "4e", 0.2452, 0.2142, 0.9566], ["Ba", "4e", 0.2503, 0.5452, 0.7945], ["Ba", "4e", 0.4043, 0.7365, 0.5486], ["Ba", "4e", 0.4194, 0.1044, 0.6696], ["Ga", "4e", 0.0661, 0.0737, 0.2036], ["Ga", "4e", 0.2652, 0.5599, 0.299], ["Ga", "4e", 0.4106, 0.071, 0.187], ["O", "2a", 0, 0, 0], ["O", "4e", 0.0064, 0.6559, 0.1816], ["O", "4e", 0.1001, 0.5682, 0.8381], ["O", "4e", 0.1418, 0.1848, 0.1793], ["O", "4e", 0.1827, 0.5344, 0.4186], ["O", "4e", 0.2609, 0.0613, 0.6176], ["O", "4e", 0.2842, 0.7196, 0.2319], ["O", "4e", 0.3445, 0.1773, 0.2837], ["O", "4e", 0.3524, 0.0023, 0.9682], ["O", "4e", 0.4254, 0.5638, 0.8481], ["O", "4e", 0.4946, 0.1603, 0.1497]], "relaxed_in": "r²SCAN", "starting_structure": "a measured one from the Crystallography Open Database", "slab": {"atoms": 234, "thickness_A": 21.6, "surface_cell": {"a": 10.68, "b": 17.72, "gamma": 90.0}}}, "values": {"mean_surface_energy_J_per_m2": null, "ionisation_energy_eV": null, "electron_affinity_eV": null}, "ground_state": {"method": "r²SCAN", "program": "dft", "energy_above_hull_meV_per_atom": 0, "magnetic_order": "none"}, "notes_on_the_results": {"notes": ["As cut, the slab has an electric field inside, from a polar cut or from charge that passes between its sides, and it wasn't relaxed. Another termination of this face needn't have one. Such a field tilts a slab's levels, and makes its energy depend on its thickness. So its figures are unreliable, and none is given as a value.", "The cut breaks 16.9 Ba–O (2.59 to 3.24 Å) and 1.6 Ga–O (1.91 Å) bonds per nm², besides 2.1 Ba–O (3.55 to 3.60 Å) contacts, for the two new faces together."], "on_the_method": {"known_error": "None applies, since it gives no value."}}, "run_times": {"this_property": ["The learned potential PET-OMat, first guess at the structure, which DFT may not use (78 atoms): 61 s on 4 vCPUs (Intel Xeon).", "The learned potential PET-OMat, screening and relaxations of candidate slabs, 5 runs: from 9 s (at most 128 atoms) to 25 min (at most 200 atoms, 11 faces) on 16 vCPUs, summing to 33 min.", "r²SCAN single point, 10 runs: from 21 s (78 atoms, 2 k-points, cell with vacuum) to 7.2 min (234 atoms, 4 k-points, cell with vacuum) on 16 vCPUs (AMD EPYC), summing to 26 min.", "r²SCAN single point, 2 runs (234 atoms, 24 k-points, cell with vacuum): 22 to 24 min each on 32 vCPUs (Intel Xeon).", "r²SCAN single point, 3 runs (78 atoms): from 84 s (6 k-points, cell with vacuum) to 1.9 min (18 k-points) on 4 vCPUs, summing to 5.1 min.", "r²SCAN relaxation in a fixed cell (78 atoms, 6 k-points, cell with vacuum, 7 steps): 7 s on one H100 GPU.", "r²SCAN relaxation in a fixed cell, 4 runs (cell with vacuum): from 51 s (78 atoms, 3 k-points, 7 steps) to 2.9 min (156 atoms, 6 k-points, 8 steps) on 16 vCPUs (AMD EPYC), summing to 8.1 min.", "r²SCAN single point with band energies, 4 runs: from 11 s (78 atoms, 4 k-points, bands at 1 k-point) to 7.6 min (156 atoms, 6 k-points, bands at 17 k-points, cell with vacuum) on 16 vCPUs (AMD EPYC), summing to 14 min.", "HSE06 single point with band energies (78 atoms, 4 k-points, bands at 1 k-point): 72 s on 32 vCPUs (AMD EPYC).", "HSE06 single point (78 atoms, 2 k-points, cell with vacuum): 1.7 min on 16 vCPUs (AMD EPYC).", "Together these used 48 vCPU-hours and 7 s of an H100.", "These runs were for 5 cuts of its faces together."]}}